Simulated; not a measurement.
{"formula": "Ca2YBiO6", "space_group": "R3", "property": "relaxed structure and formation energy", "method": {"name": "r²SCAN", "program": "dft", "known_error": "On oxides and halides in our tests, it missed measured formation enthalpies by 0.07 eV per atom and volumes by 1% on average. Its competing phases and elements may have used any of our builds. Put on one zero, their energies agreed within 0.13 meV per atom in nine of ten, but about one magnetic run in fifty ended in another state."}, "notes": ["A learned potential took the relaxation's first steps, and DFT finished it. No distortion of lower symmetry was looked for, except any that an order of spins or orbitals brings, so the crystal may be unstable against one.", "The values with spin–orbit coupling rest on a further run, with no atom moved. All the others leave it out. In our tests on four compounds of Pb, formation energies lay 0.12 eV per atom below measured enthalpies on average without the coupling, and 0.03 below with it.", "The hull is built from a list of measured and predicted phases of these elements, in the same method. Most of those were relaxed by a learned potential and then loosely by DFT, which in a few left the potential's cell as it was.", "In our tests the cohesive energies of 22 transition metals missed by 0.4 eV per atom on average, and a compound carries its elements' errors in proportion.", "Without spin–orbit coupling, which lowers free atoms of Tl, Pb, Bi and Po, the cohesive energy is too high.", "A label such as Ca1 counts that element's sites, in the structure's order.", "The formation energy is relative to fcc Ca, hcp Y (ferromagnetic in r²SCAN, unlike the real metal; the moments lower that metal by about 40 meV per Y atom), rhombohedral Bi and O₂ molecules.", "The gap in r²SCAN is typically 20 to 30% too narrow, by our tests."], "structure": {"cell": {"a": 5.77, "c": 14.835}, "sites": [["Ca", "3a", 0, 0, 0], ["Ca", "3a", 0, 0, 0.4981], ["Y", "3a", 0, 0, 0.2212], ["Bi", "3a", 0, 0, 0.7152], ["O", "9b", 0.0594, 0.3415, 0.7849], ["O", "9b", 0.0678, 0.7001, 0.2893]], "relaxed_in": "r²SCAN", "before_relaxation": {"source": "a calculated one from the Alexandria database", "space_group": "R3", "cell": {"a": 5.831, "c": 15.073}, "sites": [["Ca", "3a", 0, 0, 0], ["Ca", "3a", 0, 0, 0.498], ["Y", "3a", 0, 0, 0.2204], ["Bi", "3a", 0, 0, 0.7138], ["O", "9b", 0.0584, 0.345, 0.7834], ["O", "9b", 0.0648, 0.6974, 0.287]]}}, "values": {"formation_energy_eV_per_atom": -2.662, "energy_above_hull_meV_per_atom": 0, "cohesive_energy_eV_per_atom": 5.42, "band_gap_eV": 2.78, "gap_is_direct": false, "least_direct_gap_eV": 2.97, "density_g_per_cm3": 5.52, "volume_Å3_per_atom": 14.26, "magnetic_order": "none", "formation_energy_with_spin_orbit_eV_per_atom": -2.615, "band_gap_with_spin_orbit_eV": 2.81, "least_direct_gap_with_spin_orbit_eV": 2.99, "dimensions_of_bonding": 3, "is_polar": true, "nearest_neighbours_Å": {"Bi–O": 2.1, "Y–O": 2.2, "Ca–O": 2.32}, "neighbours": {"Ca1": "6 O (3 at 2.32 and 3 at 2.48 Å)", "Ca2": "6 O (3 at 2.35 and 3 at 2.47 Å) [CaO₆ octahedron, angles 70 to 112°]", "Y": "6 O (3 at 2.20 and 3 at 2.32 Å) [YO₆ octahedron, angles 81 to 101°]", "Bi": "6 O (3 at 2.10 and 3 at 2.14 Å) [BiO₆ octahedron, angles 83 to 98°]", "O1": "1 Bi at 2.10 Å, 1 Y at 2.32 Å and 2 Ca at 2.35 and 2.48 Å", "O2": "1 Bi at 2.14 Å, 1 Y at 2.20 Å and 2 Ca at 2.32 and 2.47 Å"}, "shortest_distances_of_other_pairs_Å": {"Ca–Bi": 3.22, "Ca–Y": 3.28}, "lowest_mixture_of_other_formulas": [{"formula": "Ca4Bi2O9", "space_group": "P2_1/c", "share_of_atoms": 0.75, "formation_energy_eV_per_atom": -2.258, "structure_is_by_analogy": true}, {"formula": "Y2O3", "space_group": "Ia-3", "share_of_atoms": 0.25, "formation_energy_eV_per_atom": -3.871, "structure_is_from": "the Materials Project"}], "energy_above_that_mixture_meV_per_atom": 0}, "notes_on_the_results": {"notes": ["Through its 6 O, Ca1 shares a face with 1 Y, edges with 3 Bi, and corners with 6 Ca (Ca–O–Ca 118 to 121°) and 3 Y. Through its 6 O, Ca2 shares a face with 1 Bi, edges with 3 Y, and corners with 6 Ca (Ca–O–Ca 118 to 121°) and 3 Bi. Through its 6 O, Y shares a face with 1 Ca, edges with 3 Ca, and corners with 3 Ca and 6 Bi. Through its 6 O, Bi shares a face with 1 Ca, edges with 3 Ca, and corners with 3 Ca and 6 Y.", "Learned potentials relaxed some other structures of this formula and put them higher, and DFT didn't calculate them. The nearest is in space group Fm-3m, and is estimated to lie about 255 meV per atom higher.", "The relaxed crystal is itself among the listed phases, one from Alexandria.", "No moments survive from a start with parallel spins.", "The band gap is indirect, from the zone-boundary point k = (0.5, 0, 0.5) to Γ. The least direct gap lies at Γ. Here k is in the reciprocal axes of the conventional cell."]}, "run_times": {"relaxation_and_ground_state": ["The learned potential PET-MAD, first guess at the structure, which DFT may not use (10 atoms): 9 s on 4 vCPUs (AMD EPYC).", "r²SCAN single point, 3 runs (10 atoms): from 5 s (50 k-points) to 16 s (320 k-points) on 4 vCPUs (AMD EPYC), summing to 37 s.", "r²SCAN relaxation (10 atoms, 4×4×4 k-mesh, 5 steps): 16 s on 4 vCPUs (AMD EPYC).", "r²SCAN single point with band energies, 2 runs (10 atoms, 4×4×4 k-mesh): 11 s (bands at 47 k-points) and 14 s (bands at 81 k-points) on 4 vCPUs (AMD EPYC).", "r²SCAN+SOC single point with band energies (10 atoms, 50 k-points, bands at 9 k-points): 14 s on 4 vCPUs (AMD EPYC).", "Together these used 6.7 vCPU-minutes."]}}